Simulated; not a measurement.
{"material": "amorphous SiO₂/largely crystalline HfO₂ with an oxide layer of 50% Mg and 50% Sr", "family": "dipole layers between amorphous silica and largely crystalline hafnia", "design": {"dopant": "Mg", "codopant": "Sr", "share": 50}, "added_cations_1e14_per_cm2": {"Mg": 3.63, "Sr": 3.63}, "method": "Learned potentials made this structure. NEP89 quenched the two films, and PET-MAD relaxed them, and then, with every mass set to 25 u, melted the middle of the stack at 5000 K, held it at 3200 K for 4.5 ps, cooled it to 1400 K in 9 ps and then to 100 K, and relaxed it. r²SCAN at 500 eV (PAW, Γ point, dipole correction) then relaxed it for up to 12 steps, towards 0.12 eV/Å. Atoms tagged 0 stayed where the potentials put them, and those tagged 2 moved as one body. The undoped stacks' and crystalline oxides' values were calculated beforehand in the DFT code, with the same PAW files. A threshold shift is the vacuum step of a blank, which is the same stack with a layer of HfO₂, less this stack's.", "check_against_measurements": "This method missed its check: for six elements, differences between mean shifts were 0.32 V off, where 0.25 was allowed and predicting no change gives 0.44. That supports a large change's direction, and not its size. The other quantities are unchecked. Measured with Sr alone, in other stacks: the most negative of five caps of unknown dose (Kirsch et al., Applied Physics Letters, 2008), whose shifts were 0.25 to 0.6 V in size (Sivasubramani et al., VLSI Symposium 2007).", "limits": "There is no silicon channel, gate metal or fixed charge, and the layer was put at the interface by hand. The potentials have no explicit long-range electrostatics. PET-MAD's energies favour large dipoles more than r²SCAN's do, so it probably exaggerates differences between layers. The slab's free faces can set its gap. The melt's height is fixed by an assumed volume for each oxide, which the added thickness mostly repeats.", "note": "This is one small glass. Its step scatters from glass to glass by 0.6 to 1.2 V, depending on the layer, so only the mean of many is a prediction. A state's shares are as the DFT code divides it among the atoms, and another division would give other shares.", "zero_of_the_shifts": "The blank only adds HfO₂ to HfO₂, which should shift nothing, yet its vacuum step lies 0.26 ± 0.05 V from that of the stack with no layer, for an unknown cause. So the zero of these shifts is unsure by about that much, and those from the blank were mostly more negative than the measured ones.", "threshold_shift_of_all_cells_V": {"mean": -0.717, "standard_error": 0.08, "cells": 128, "mean_from_the_stack_with_no_layer": -0.452}, "r2SCAN": {"vacuum_step_hafnia_less_silica_eV": -0.908, "slab_gap_eV": 4.154, "highest_filled_state_shares": {"Si": 0.04, "O": 0.94, "Hf": 0.0, "Mg": 0.0, "Sr": 0.02}, "lowest_empty_state_shares": {"Si": 0.05, "O": 0.6, "Hf": 0.2, "Mg": 0.08, "Sr": 0.08}, "threshold_shift_V": -0.565, "largest_force_left_eV_per_angstrom": 0.089, "dopants": {"Mg": {"effective_coordination_number": 4.3, "oxygen_bond_angstrom": 2.023, "share_of_its_oxygens_on_Si": 0.33, "share_of_its_oxygens_on_Hf": 0.78}, "Sr": {"effective_coordination_number": 5.25, "oxygen_bond_angstrom": 2.53, "share_of_its_oxygens_on_Si": 0.67, "share_of_its_oxygens_on_Hf": 0.56}}, "Si_O_Si_bridges": 40, "oxygens_on_one_Si": 16, "O_O_bonds": 0}, "structure_from_the_learned_potentials": {"cell_angstrom": [10.5, 10.5, 29.0], "elements": "Si Si O O O O O Si O O Si O O O Si O O O Si O O Si Si O O O O Si O O O O Si O Si O Si O Si O O O O O Si O Si Si Si O O Si Si O O O O O O Si O O O O O Si O Si Si O Si O O O O Hf O Hf Hf Hf O O O O O O Hf Hf Hf O O O Hf Hf Hf O O O O O Hf O O O O Hf Hf O O Hf O Hf O O O Hf Hf O O O Hf Hf O O Hf O Hf Hf O Hf O Hf O O O O O O O O O O O O Mg O Sr O Sr O Sr Mg O O O O O Sr Mg Mg", "tags": "0001110101000000110010010001101100011110110111111000000001011011000101102221221221121121121221121121222211112222121212121211112221221111111122221111111111111111", "positions_angstrom": [[7.484, 8.54, 6.407], [7.099, 0.85, 6.396], [1.597, 6.34, 6.065], [8.033, 0.634, 12.0], [1.88, 2.925, 10.302], [10.255, 0.883, 13.918], [4.735, 9.194, 9.074], [2.198, 9.226, 11.966], [6.748, 2.186, 5.53], [7.507, 2.298, 10.035], [2.865, 2.581, 6.532], [6.34, 3.605, 7.64], [8.898, 7.745, 6.454], [1.711, 3.65, 6.096], [1.023, 4.974, 6.707], [5.766, 0.5, 7.296], [1.54, 5.854, 13.381], [6.365, 3.078, 12.107], [5.43, 6.338, 6.171], [4.28, 2.982, 5.892], [4.69, 3.156, 10.064], [6.027, 9.98, 8.546], [9.657, 0.68, 8.226], [6.848, 4.052, 17.891], [5.428, 6.012, 7.786], [2.886, 7.628, 8.022], [1.308, 4.886, 8.309], [0.732, 1.434, 12.749], [0.892, 6.409, 10.828], [9.919, 5.189, 6.515], [6.543, 10.496, 9.979], [9.544, 6.643, 12.976], [6.574, 5.019, 8.423], [10.076, 2.051, 9.02], [5.82, 3.424, 6.099], [10.26, 2.297, 11.662], [7.918, 0.732, 10.4], [1.82, 2.512, 13.263], [0.226, 8.272, 16.308], [6.456, 7.503, 5.741], [1.553, 0.213, 12.056], [10.098, 4.421, 10.053], [7.07, 8.876, 7.955], [3.54, 9.07, 12.942], [6.232, 3.285, 10.539], [6.62, 4.777, 10.002], [0.586, 6.733, 12.415], [4.706, 8.608, 14.066], [3.008, 2.387, 14.387], [3.097, 2.569, 8.132], [2.08, 8.963, 5.936], [1.762, 10.338, 6.766], [2.645, 7.499, 6.417], [8.332, 1.097, 7.416], [2.472, 10.2, 8.21], [7.482, 9.965, 5.596], [10.321, 6.966, 8.466], [2.564, 8.748, 10.458], [4.007, 6.961, 5.728], [0.431, 5.721, 9.442], [4.475, 2.194, 13.825], [2.395, 1.121, 6.012], [9.09, 10.412, 9.569], [3.613, 0.885, 10.35], [0.201, 0.15, 7.096], [9.241, 6.435, 7.344], [7.943, 5.784, 8.036], [0.272, 2.937, 10.182], [3.154, 8.936, 8.944], [0.975, 8.316, 12.538], [3.315, 2.285, 9.721], [5.884, 4.93, 5.443], [5.588, 4.224, 21.54], [5.59, 7.725, 21.534], [8.115, 0.731, 21.734], [0.07, 8.01, 19.53], [8.112, 7.729, 21.731], [4.331, 0.724, 23.118], [0.476, 0.77, 19.39], [9.581, 4.227, 23.13], [2.861, 7.721, 21.725], [4.138, 0.22, 18.091], [2.834, 6.601, 16.285], [0.341, 0.737, 21.536], [4.014, 5.779, 19.833], [1.194, 6.132, 19.81], [4.333, 4.222, 23.123], [9.073, 5.413, 14.64], [2.879, 9.519, 17.162], [5.621, 2.476, 23.497], [7.582, 5.944, 15.858], [0.337, 4.225, 21.546], [9.581, 7.728, 23.118], [7.868, 9.318, 18.118], [0.383, 4.095, 19.312], [3.182, 2.47, 23.552], [9.478, 9.839, 19.284], [6.567, 9.441, 19.778], [0.373, 9.479, 23.48], [6.869, 2.471, 19.979], [1.75, 9.475, 22.013], [0.339, 7.723, 21.536], [2.865, 0.728, 21.727], [3.182, 9.472, 23.538], [8.875, 7.509, 18.617], [2.76, 6.187, 18.385], [5.447, 4.321, 19.38], [10.49, 4.252, 15.349], [8.432, 5.983, 23.551], [9.585, 0.729, 23.121], [5.592, 0.735, 21.538], [1.745, 2.475, 22.026], [3.865, 7.992, 18.171], [5.621, 9.476, 23.485], [6.49, 7.79, 17.562], [6.997, 5.977, 22.023], [5.624, 0.886, 19.348], [8.113, 4.228, 21.743], [3.056, 3.84, 15.185], [3.183, 5.978, 23.549], [4.904, 7.072, 16.44], [7.0, 9.479, 22.022], [1.343, 0.464, 17.602], [1.5, 9.462, 19.929], [7.743, 5.878, 17.92], [4.485, 2.598, 19.223], [4.33, 7.722, 23.113], [1.745, 5.972, 22.025], [8.434, 9.478, 23.549], [1.652, 5.302, 15.281], [0.372, 5.979, 23.497], [6.997, 2.479, 22.028], [9.346, 4.896, 18.46], [8.1, 3.974, 13.82], [4.709, 5.394, 17.5], [4.218, 9.006, 15.631], [6.755, 5.992, 19.789], [0.014, 6.831, 15.634], [1.086, 8.014, 17.75], [9.827, 2.322, 18.801], [8.433, 2.477, 23.557], [5.621, 5.976, 23.49], [0.373, 2.474, 23.5], [2.862, 4.224, 21.74], [8.298, 2.586, 12.531], [4.975, 6.992, 14.371], [8.608, 9.334, 13.604], [1.7, 4.524, 17.804], [5.146, 0.646, 12.149], [1.338, 9.212, 15.595], [2.953, 2.452, 17.514], [5.428, 7.605, 19.566], [1.608, 2.452, 19.885], [9.324, 9.153, 16.387], [7.14, 0.728, 17.929], [2.54, 1.246, 15.429], [6.068, 9.331, 13.633], [5.687, 4.295, 14.121], [7.982, 2.562, 18.379], [0.727, 0.57, 15.625]]}, "structure_after_r2SCAN": {"cell_angstrom": [10.5, 10.5, 29.0], "elements": "Si Si O O O O O Si O O Si O O O Si O O O Si O O Si Si O O O O Si O O O O Si O Si O Si O Si O O O O O Si O Si Si Si O O Si Si O O O O O O Si O O O O O Si O Si Si O Si O O O O Hf O Hf Hf Hf O O O O O O Hf Hf Hf O O O Hf Hf Hf O O O O O Hf O O O O Hf Hf O O Hf O Hf O O O Hf Hf O O O Hf Hf O O Hf O Hf Hf O Hf O Hf O O O O O O O O O O O O Mg O Sr O Sr O Sr Mg O O O O O Sr Mg Mg", "tags": "0001110101000000110010010001101100011110110111111000000001011011000101102221221221121121121221121121222211112222121212121211112221221111111122221111111111111111", "positions_angstrom": [[7.484, 8.54, 6.407], [7.099, 0.85, 6.396], [1.597, 6.34, 6.065], [8.052, 0.658, 11.972], [1.865, 2.988, 10.28], [10.147, 1.05, 13.853], [4.735, 9.194, 9.074], [2.122, 9.247, 11.891], [6.748, 2.186, 5.53], [7.496, 2.306, 9.989], [2.865, 2.581, 6.532], [6.34, 3.605, 7.64], [8.898, 7.745, 6.454], [1.711, 3.65, 6.096], [1.023, 4.974, 6.707], [5.766, 0.5, 7.296], [1.619, 5.79, 13.321], [6.447, 3.116, 12.123], [5.43, 6.338, 6.171], [4.28, 2.982, 5.892], [4.706, 3.066, 10.135], [6.027, 9.98, 8.546], [9.657, 0.68, 8.226], [6.797, 4.356, 17.682], [5.428, 6.012, 7.786], [2.886, 7.628, 8.022], [1.308, 4.886, 8.309], [0.689, 1.455, 12.679], [1.012, 6.353, 10.781], [9.919, 5.189, 6.515], [6.549, 10.511, 9.965], [9.601, 6.482, 12.819], [6.574, 5.019, 8.423], [10.076, 2.051, 9.02], [5.82, 3.424, 6.099], [10.255, 2.382, 11.639], [7.924, 0.758, 10.381], [1.899, 2.386, 13.201], [0.194, 8.418, 16.112], [6.456, 7.503, 5.741], [1.323, 0.163, 11.942], [10.058, 4.452, 10.008], [7.07, 8.876, 7.955], [3.508, 9.222, 12.797], [6.262, 3.291, 10.556], [6.579, 4.788, 10.001], [0.662, 6.655, 12.359], [4.69, 8.732, 13.868], [3.048, 2.354, 14.365], [3.097, 2.569, 8.132], [2.08, 8.963, 5.936], [1.762, 10.338, 6.766], [2.645, 7.499, 6.417], [8.332, 1.097, 7.416], [2.472, 10.2, 8.21], [7.482, 9.965, 5.596], [10.321, 6.966, 8.466], [2.501, 8.728, 10.409], [4.007, 6.961, 5.728], [0.44, 5.724, 9.424], [4.534, 2.2, 13.854], [2.395, 1.121, 6.012], [9.089, 10.412, 9.559], [3.484, 0.875, 10.369], [0.201, 0.15, 7.096], [9.241, 6.435, 7.344], [7.943, 5.784, 8.036], [0.257, 2.982, 10.155], [3.154, 8.936, 8.944], [0.999, 8.248, 12.513], [3.28, 2.291, 9.729], [5.884, 4.93, 5.443], [5.475, 4.546, 21.332], [5.477, 8.047, 21.326], [8.003, 1.053, 21.526], [-0.014, 8.321, 19.33], [8.0, 8.051, 21.523], [4.219, 1.046, 22.909], [0.335, 1.078, 19.203], [9.468, 4.549, 22.921], [2.749, 8.043, 21.516], [4.089, 0.528, 17.886], [2.788, 6.805, 16.086], [0.228, 1.059, 21.328], [3.947, 6.136, 19.639], [1.122, 6.433, 19.627], [4.22, 4.544, 22.915], [9.085, 5.449, 14.558], [2.861, 9.878, 16.864], [5.508, 2.798, 23.289], [7.589, 6.185, 15.658], [0.224, 4.547, 21.338], [9.469, 8.05, 22.91], [7.774, 9.591, 17.926], [0.298, 4.418, 19.11], [3.069, 2.792, 23.344], [9.37, 10.15, 19.064], [6.473, 9.745, 19.561], [0.26, 9.801, 23.272], [6.804, 2.77, 19.758], [1.637, 9.797, 21.805], [0.226, 8.045, 21.328], [2.753, 1.05, 21.519], [3.07, 9.794, 23.33], [8.755, 7.82, 18.493], [2.675, 6.525, 18.206], [5.367, 4.641, 19.169], [10.492, 4.318, 15.313], [8.319, 6.304, 23.343], [9.472, 1.05, 22.913], [5.479, 1.057, 21.33], [1.633, 2.797, 21.818], [3.792, 8.303, 17.914], [5.508, 9.798, 23.277], [6.427, 8.052, 17.343], [6.885, 6.299, 21.815], [5.565, 1.197, 19.144], [8.0, 4.55, 21.535], [3.004, 3.82, 15.14], [3.07, 6.299, 23.341], [4.826, 7.307, 16.25], [6.887, 9.801, 21.813], [1.213, 0.701, 17.446], [1.38, 9.781, 19.735], [7.686, 6.184, 17.723], [4.418, 2.905, 19.043], [4.217, 8.044, 22.905], [1.632, 6.294, 21.817], [8.321, 9.8, 23.341], [1.658, 5.355, 15.261], [0.259, 6.301, 23.289], [6.884, 2.8, 21.82], [9.336, 5.268, 18.198], [8.087, 3.914, 13.962], [4.644, 5.65, 17.336], [4.207, 9.215, 15.397], [6.678, 6.29, 19.588], [0.0, 6.961, 15.454], [1.01, 8.207, 17.569], [9.738, 2.664, 18.58], [8.321, 2.799, 23.349], [5.508, 6.298, 23.281], [0.26, 2.796, 23.292], [2.749, 4.546, 21.532], [8.354, 2.532, 12.672], [4.921, 7.133, 14.2], [8.556, 9.329, 13.539], [1.646, 4.83, 17.598], [5.143, 0.754, 12.058], [1.271, 9.392, 15.393], [2.814, 2.683, 17.448], [5.327, 7.902, 19.363], [1.505, 2.76, 19.676], [9.28, 9.303, 16.173], [7.071, 1.012, 17.697], [2.577, 1.206, 15.415], [6.069, 9.412, 13.436], [5.715, 4.318, 14.176], [7.893, 2.832, 18.132], [0.599, 0.73, 15.535]]}, "run_times": ["melt and quench of 2 cells with the learned potential PET-MAD, 64 runs (160 atoms): 1,977 to 6,755 s each on 4 vCPUs (AMD EPYC, Intel Xeon).", "r²SCAN relaxation, 128 runs (160 atoms): 87 to 1,146 s each on 16 vCPUs (AMD EPYC, Intel Xeon).", "HSE06 single point, 4 runs (160 atoms): 406 to 487 s each on 16 vCPUs (AMD EPYC)."]}